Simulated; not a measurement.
{"material": "amorphous As₂₁Se₇₉", "family": "infrared chalcogenide glasses", "design": {"base": "Se", "second": "As", "second_percent": 21, "third": null, "third_percent": 0, "fourth": null, "fourth_percent": 0}, "nominal_atomic_percent": {"As": 21.0, "Se": 79.0}, "method": "One cell of this glass, which learned potentials quenched from the melt and DFT then relaxed. One cell's values scatter about the glass's. The melts were cooled under a load, which was chosen to bring six trial glasses near their measured densities. So fast a quench leaves more disorder than a real glass has, and the composition may really crystallise or unmix. VASP then calculated the cells in r²SCAN+rVV10 at one k-point, without spin. A cell counts as relaxed if no force is over 0.15 eV/Å. A learned potential proposes how the ions follow a strain or a field, and directions in which it slides are pinned. That can leave one cell's modulus a fifth too high. The moduli are Voigt's averages, an upper bound. Neighbours are counted within 0.4 Å of the sum of their covalent radii but not across four-membered rings, and their means are over the atoms. The mean bond length averages each kind of bond's median. The formation energy is from the elements' crystals and molecules, whose runs had their own cutoff and k-meshes, with no correction. The electrons' responses are plain r²SCAN's. The spectrum is of independent electrons on a finer mesh, with the empty bands raised by HSE06's shift. Tauc's line is fitted where α is 100,000 to 400,000 per cm. The index is at 1550 nm, from that spectrum alone. The index leaves out the defects' absorption, below the Tauc gap or under 0.25 eV in r²SCAN. A nearly gapless cell's index can be a fifth from the others'.", "check_against_measurements": {"summary": "Against measurements on chalcogenide films and glasses, this method's mean error, and its root-mean-square error in a change, were: density 3% low and 4% (32 cases, and 1 with no value); Young's modulus 14% low and 20% (32 cases); index 7% high and 11% (18 cases); dielectric constant κ 4% high and 24% (8 cases, and 2 with no value); Tauc gap 22% low and 29% (27 cases). Over amorphous materials of all sorts, they were 1% high and 2% for 50 bond lengths, and 1% high and 13% for 53 coordination numbers. Between like materials the Tauc gap did no better than predicting no change. There were too few cases to judge dielectric constant κ. No formation energy or thermal conductivity was compared.", "properties": {"density": {"bar": "met", "least_change_taken_as_resolved": "10%"}, "Young's modulus": {"bar": "missed, with an error in a change of 20%, against a bar of 13% and 44% for predicting no change", "least_change_taken_as_resolved": "22%"}, "refractive index": {"bar": "missed, with an error in a change of 11%, against a bar of 3.5% and 22% for predicting no change", "least_change_taken_as_resolved": "13%"}, "mean bond length": {"bar": "missed, with an error in a change of 2.7% among films, against a bar of 2% and 22% for predicting no change", "least_change_taken_as_resolved": "4%"}, "mean coordination number": {"bar": "missed, with an error in a change of 13% (15% among films), against a bar of 10% and 69% for predicting no change", "least_change_taken_as_resolved": "17%"}}, "failed": {"Tauc gap, between like materials": "an error in a change of 29%, against a bar of 9% and 24% for predicting no change"}}, "atoms_in_the_cell": {"As": 22, "Se": 81}, "density_g_per_cm3": 4.236, "youngs_modulus_gpa": 12.724, "mean_coordination": 2.214, "mean_bond_length_angstrom": 2.398, "formation_energy_ev_per_atom": 0.035, "bulk_modulus_gpa": 9.029, "shear_modulus_gpa": 5.029, "failures": [], "structure_from_the_learned_potential": {"cubic_cell_side_angstrom": 14.533, "positions_angstrom": {"As": [[5.117, 2.849, 12.586], [0.971, 6.339, 11.825], [7.399, 7.262, 5.054], [6.427, 3.627, 8.042], [3.687, 1.877, 9.634], [1.653, 4.071, 13.759], [0.868, 9.608, 11.903], [13.742, 13.45, 12.616], [1.791, 13.43, 9.851], [11.965, 14.056, 3.061], [2.987, 5.707, 5.173], [2.459, 9.019, 4.155], [7.039, 1.13, 3.863], [7.86, 7.195, 8.533], [6.866, 11.977, 5.89], [4.416, 0.676, 1.073], [6.17, 11.783, 13.522], [10.187, 5.249, 5.831], [13.28, 10.611, 0.059], [12.187, 3.091, 3.589], [9.894, 3.852, 9.04], [10.35, 9.411, 1.333]], "Se": [[4.446, 0.618, 12.297], [7.903, 13.642, 11.135], [4.72, 9.817, 4.493], [9.81, 7.81, 9.812], [6.121, 0.641, 6.091], [6.759, 7.076, 2.811], [2.92, 6.927, 3.083], [11.51, 6.929, 8.412], [10.942, 7.597, 6.247], [8.181, 2.324, 1.135], [0.643, 11.773, 3.454], [3.647, 13.029, 6.749], [13.111, 10.315, 12.198], [6.969, 9.025, 9.836], [0.174, 4.738, 9.21], [13.315, 5.65, 12.558], [8.576, 10.384, 6.535], [13.54, 1.33, 12.912], [7.124, 5.206, 9.76], [10.406, 12.381, 3.833], [4.03, 10.572, 13.52], [1.815, 11.095, 9.235], [5.41, 8.242, 6.093], [12.799, 4.393, 10.576], [12.358, 4.34, 6.481], [7.717, 9.964, 13.386], [13.362, 12.812, 7.487], [11.752, 2.654, 8.008], [14.176, 6.682, 4.632], [1.041, 7.933, 13.659], [0.398, 8.042, 10.143], [8.531, 9.288, 4.447], [4.066, 7.039, 10.755], [12.052, 2.268, 1.28], [8.847, 5.13, 12.8], [2.432, 7.437, 6.791], [0.035, 7.61, 6.743], [4.623, 9.107, 9.753], [11.011, 11.385, 0.185], [4.554, 9.212, 0.803], [9.887, 12.407, 11.216], [10.856, 7.989, 13.979], [11.106, 13.355, 7.755], [10.645, 0.365, 1.244], [8.574, 2.729, 7.399], [7.979, 9.799, 1.189], [3.47, 2.856, 7.293], [7.038, 4.351, 0.915], [1.094, 2.226, 12.265], [6.739, 1.055, 14.285], [0.336, 3.89, 1.222], [13.411, 10.145, 3.526], [1.55, 13.101, 12.212], [5.571, 6.778, 12.556], [8.047, 13.938, 6.63], [10.185, 11.597, 9.038], [6.104, 1.85, 9.602], [1.338, 1.859, 7.018], [9.562, 2.194, 10.786], [11.277, 1.164, 4.698], [1.437, 2.396, 2.718], [14.003, 13.978, 9.473], [6.005, 4.799, 3.003], [5.373, 11.857, 7.808], [7.131, 13.506, 2.759], [4.444, 6.906, 0.029], [2.124, 10.417, 2.174], [0.517, 2.348, 9.144], [1.81, 0.401, 1.65], [3.832, 3.575, 0.084], [3.439, 3.846, 10.979], [14.207, 12.831, 0.368], [6.159, 12.066, 11.146], [10.535, 3.386, 12.519], [1.848, 11.485, 6.906], [10.342, 4.707, 3.495], [11.978, 11.126, 5.054], [9.582, 6.107, 0.22], [4.91, 1.929, 3.129], [4.92, 13.048, 2.16], [0.804, 4.699, 5.052]]}}, "structure_relaxed_by_dft": {"cubic_cell_side_angstrom": 14.664, "positions_angstrom": {"As": [[5.206, 2.763, 12.642], [1.084, 6.489, 11.864], [7.408, 7.341, 5.052], [6.683, 3.504, 8.19], [3.75, 1.872, 9.504], [1.839, 4.023, 13.66], [0.879, 9.789, 11.922], [13.875, 13.64, 12.789], [1.768, 13.569, 9.935], [11.948, 14.338, 3.277], [2.621, 5.56, 4.973], [2.44, 9.045, 4.203], [6.975, 1.087, 3.894], [7.924, 7.109, 8.712], [6.911, 11.945, 5.966], [4.659, 0.703, 0.85], [6.267, 11.742, 13.565], [10.171, 5.322, 6.258], [13.373, 10.675, 14.663], [11.887, 3.204, 3.851], [10.074, 3.811, 9.36], [10.428, 9.621, 1.38]], "Se": [[4.6, 0.462, 12.724], [8.057, 13.589, 11.255], [4.711, 9.846, 4.546], [9.802, 7.849, 10.006], [6.269, 0.637, 6.216], [6.709, 7.165, 2.811], [2.887, 6.984, 3.057], [11.638, 7.184, 8.648], [11.064, 7.656, 6.447], [8.335, 2.43, 1.307], [0.743, 11.871, 3.547], [3.701, 13.096, 6.853], [13.225, 10.437, 12.267], [7.015, 9.031, 9.922], [0.112, 5.081, 9.296], [13.576, 5.836, 12.697], [8.7, 10.415, 6.564], [13.765, 1.387, 13.325], [7.262, 5.093, 9.958], [10.516, 12.486, 3.873], [4.083, 10.58, 13.601], [1.652, 11.245, 9.291], [5.473, 8.322, 6.15], [12.995, 4.504, 10.78], [12.375, 4.366, 6.72], [7.759, 9.874, 13.547], [13.441, 13.237, 7.609], [11.971, 2.658, 8.311], [14.136, 6.963, 4.291], [1.206, 8.147, 13.68], [0.53, 8.161, 10.17], [8.63, 9.354, 4.466], [4.187, 6.951, 10.889], [12.009, 2.421, 1.501], [9.098, 5.181, 13.064], [2.18, 7.226, 6.686], [14.465, 7.633, 6.496], [4.662, 9.03, 9.85], [11.134, 11.529, 0.122], [4.63, 9.238, 0.76], [9.996, 12.28, 11.31], [10.896, 8.178, 14.172], [11.158, 13.533, 7.927], [10.8, 0.418, 1.287], [8.883, 2.542, 7.748], [8.038, 9.957, 1.227], [3.788, 3.115, 7.432], [7.148, 4.442, 0.986], [0.99, 2.236, 12.225], [6.967, 1.112, 14.592], [0.501, 3.852, 0.962], [13.542, 10.355, 3.451], [1.532, 13.278, 12.326], [5.685, 6.758, 12.691], [8.133, 13.937, 6.613], [10.368, 11.621, 9.09], [6.161, 1.693, 9.678], [1.528, 2.382, 6.934], [9.775, 2.226, 11.176], [10.88, 1.245, 4.781], [1.531, 2.145, 2.297], [14.161, 14.372, 9.586], [5.954, 4.901, 2.991], [5.434, 11.894, 7.892], [7.075, 13.561, 2.772], [4.501, 6.944, 14.662], [2.172, 10.509, 2.247], [0.519, 2.663, 8.964], [2.079, 0.407, 0.948], [4.006, 3.51, 0.01], [3.487, 3.694, 11.085], [14.374, 12.897, 0.366], [6.255, 12.071, 11.182], [10.842, 3.438, 12.846], [1.837, 11.64, 6.934], [9.994, 4.759, 3.916], [12.117, 11.233, 5.06], [9.59, 6.304, 0.33], [4.921, 1.938, 3.107], [4.917, 13.203, 2.032], [0.349, 4.815, 4.61]]}}, "run_times": ["melt and quench on a learned NEP in LAMMPS, and an anneal on PET-MAD-S 1.6, 6 runs (97 to 104 atoms): 1,026 to 1,146 s each on 4 vCPUs (AMD EPYC).", "r²SCAN+rVV10 relaxation in VASP, 6 runs (97 to 104 atoms): 433 to 1,621 s each on 16 vCPUs (AMD EPYC, Intel Xeon).", "r²SCAN response to a field in VASP, 3 runs (97 to 104 atoms): 1,395 to 2,307 s each on 16 vCPUs (AMD EPYC, Intel Xeon).", "r²SCAN+rVV10 force constants in VASP, 3 runs (97 to 104 atoms): 516 to 942 s each on 16 vCPUs (AMD EPYC, Intel Xeon).", "r²SCAN+rVV10 elastic constants in VASP, 6 runs (97 to 104 atoms): 939 to 1,860 s each on 16 vCPUs (AMD EPYC, Intel Xeon).", "HSE06 levels in VASP, 4 runs (97 to 104 atoms): 166 to 419 s each on 16 vCPUs (AMD EPYC, Intel Xeon).", "r²SCAN optical spectrum in VASP, 4 runs (97 to 104 atoms): 440 to 786 s each on 16 vCPUs (AMD EPYC, Intel Xeon).", "r²SCAN response to a field in VASP, with no result: 66 s on 16 vCPUs (Intel Xeon)."]}